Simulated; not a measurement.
{"formula": "Bi2Mg4O9", "space_group": "P-3c1", "property": "doping limits", "method": {"name": "r²SCAN supercells of the charged native defects, at one k-point, corrected for their size, and set against HSE06's band edges", "program": "VASP 6.6.1, with our DFT code for the band edges and the permittivity, and pydefect 0.10.1 for the correction", "known_error": "Where two crystals' limits differed by 0.75 eV or more, the one with the lower value had reached the higher measured carrier density in 26 of 26 p-type pairs, mostly against three oxides, and 36 of 47 n-type ones, and in wide gaps the limits can be too hopeful by 0.7 eV or more."}, "notes": ["The limits are from vacancies of Bi, Mg and O; interstitial Bi, Mg and O; the antisites O on Mg, O on Bi, Mg on O, Bi on O, Bi on Mg and Mg on Bi. Net charges are in brackets, with any spin. With its electrons paired, each is taken at its usual charges, or, if it has none, at growing charges of both signs, up to one that is too great for it, and beyond 4 only as far as its ions' full charges lead. Unpaired electrons are tried where one of those states has a level for them. A listed state needn't be the defect's stable one anywhere in the gap, and at a high charge may include carriers that the host traps beside it. The supercell has 120 atoms, and its images lie 10.6 Å apart. There, at one mean-value k-point, away from Γ, VASP relaxed 119 defect structures with PBEsol, and then, with r²SCAN, each defect's best at each charge that it held. A relaxation stops, often at its first step in the second functional, once it is predicted to gain under 4 meV more in the first or 8 meV in the second, and that gain is counted. One that runs out of steps may have up to 50 meV left. The size correction (after Kumagai and Oba) uses a static permittivity of 9.8 to 13.7 by axis.", "A limit is the Fermi level at which the first of these native defects costs nothing, and says nothing of whether a dopant dissolves or is shallow.", "The remaining notes are on the crystal's structure and ground state.", "The gap in r²SCAN is typically 20 to 30% too narrow, by our tests."], "caution": "Some of these results are doubtful; see the notes after them.", "structure": {"cell": {"a": 5.287, "c": 14.23}, "sites": [["Bi", "4c", 0, 0, 0.1406], ["Mg", "4d", "1/3", "2/3", 0.0166], ["Mg", "4d", "1/3", "2/3", 0.3124], ["O", "6f", 0.2966, 0, 0.25], ["O", "12g", 0.0298, 0.3704, 0.9163]], "relaxed_in": "r²SCAN", "starting_structure": "a calculated one from the Alexandria database"}, "values": {"host_band_gap_eV": 2.85, "p_type_limit_above_valence_band_eV": 1.41, "n_type_limit_below_conduction_band_eV": -0.61, "growth_for_these_limits": "the one that needs the least gas"}, "ground_state": {"method": "r²SCAN", "program": "our DFT code", "energy_above_hull_meV_per_atom": 0, "magnetic_order": "none"}, "notes_on_the_results": {"notes": ["Aligned by the mean electrostatic potential, HSE06's valence-band top lies 0.82 eV below r²SCAN's, and its conduction-band bottom 0.22 eV above r²SCAN's, whose gap is 1.81 eV with the supercell's settings. These values leave out spin–orbit coupling, which widens the ground state's gap by 0.04 eV. The chemical potentials are bounded by the crystal's competing phases, calculated in our DFT code with r²SCAN at 0 K, and by O₂ at 1000 K and 1 bar, with free energies from CODATA and the NIST-JANAF tables. Any lower form of its own formula is ignored.", "p-type limit: 1.41 eV, counted from the valence-band top into the gap. With the Fermi level there, Bi on Mg (3+) costs nothing. This is with chemical potentials, counted from the elements at 0 K, of −3.09 eV for Bi, −5.83 eV for Mg and −0.12 eV for O, in equilibrium with solid MgO from the Materials Project and solid Bi₄O₇ from the Materials Project. By these energies the crystal can't form from O₂ at 1000 K and 1 bar (−1.10 eV for O), so the growth that needs the least of that gas is taken, whether or not it is the best. For p-type doping it is usually the worst.", "In that growth, with the Fermi level at the valence-band top, the formation energies, in the order in which the donors would pin it, are −4.22 eV for Bi on Mg (3+), −2.63 eV for Bi on Mg (2+, spin 1/2), −2.34 eV for interstitial Mg (2+), −0.82 eV for Bi on Mg (+), −1.20 eV for the O vacancy (2+), −1.11 eV for Mg on O (3+, spin 1/2), −1.46 eV for Mg on O (4+), −1.49 eV for interstitial Bi (5+), −0.71 eV for interstitial Bi (4+, spin 1/2), −0.16 eV for Mg on O (2+), −0.34 eV for Bi on O (5+), −0.24 eV for Bi on O (4+, spin 1/2), −0.03 eV for the O vacancy (+, spin 1/2), 0.18 eV for interstitial Bi (3+), 0.62 eV for Bi on O (3+), 0.29 eV for interstitial Mg (+, spin 1/2), 2.28 eV for O on Mg (3+, spin 1/2), 1.89 eV for interstitial Bi (2+, spin 1/2), 1.91 eV for O on Mg (2+, spin 1), 2.45 eV for Bi on O (2+, spin 1/2), 3.19 eV for O on Bi (2+, spin 5/2), 2.70 eV for O on Mg (+, spin 1/2), 3.99 eV for O on Bi (+, spin 1) and 4.72 eV for Bi on O (+). Where a defect costs more at a greater charge, by these energies it never takes that charge with the Fermi level in the gap. Bi on Mg (3+) has 6 O at 2.09 to 2.13 Å, where Mg had 6 O at 2.06 to 2.13 Å.", "n-type limit: −0.61 eV, counted from the conduction-band bottom into the gap, and so inside the band. Only with the Fermi level there would the Mg vacancy (2−) cost nothing. This is in the same growth.", "In that growth, with the Fermi level at the conduction-band bottom, the formation energies, in the order in which the acceptors would pin it, are 1.22 eV for the Mg vacancy (2−), 2.09 eV for Mg on Bi (3−), 2.30 eV for Mg on Bi (2−, spin 1/2), 2.73 eV for interstitial O (2−), 7.64 eV for the Bi vacancy (5−), 6.49 eV for the Bi vacancy (4−, spin 1/2), 5.25 eV for O on Bi (3−), 5.38 eV for the Bi vacancy (3−, spin 1), 3.62 eV for O on Mg (2−), 4.56 eV for O on Bi (2−, spin 1/2), 4.82 eV for the Bi vacancy (2−, spin 3/2), 2.50 eV for the Mg vacancy (−, spin 1/2), 2.55 eV for interstitial O (−, spin 1/2), 3.18 eV for O on Mg (−, spin 1/2), 4.64 eV for O on Bi (−, spin 1) and 5.38 eV for the Bi vacancy (−, spin 1). Where a defect costs more at a greater charge, by these energies it never takes that charge with the Fermi level in the gap. Around the Mg vacancy (2−), its 6 nearest O (at first 2.07 to 2.17 Å away) move about 0.2 Å outwards.", "HSE06 often falls short in a gap this wide. DD-RSH-CAM, a hybrid whose exact exchange follows the crystal's screening in r²SCAN, puts the band edges 4.0 eV apart, by our DFT code and without spin–orbit coupling. In oxides that is often 0.5 eV or more too wide. With its edges in place of HSE06's, the same defects would give a p-type limit of 2.30 eV and an n-type limit of −0.35 eV. In our tests on four oxides and nitrides, published n-type limits lay within about 0.2 eV of DD-RSH-CAM's, and three p-type ones between the two hybrids'.", "O on Mg (4+), O on Bi (3+), Bi on O (7+) and Bi on O (6+) are left out, since each doesn't hold that charge here, and takes electrons from the valence band or from distant atoms. O on Mg (4−), O on Mg (3−), O on Bi (5−), O on Bi (4−), Mg on O (2−), Mg on O (−) and Bi on O (−) are left out, since each doesn't hold that charge here, and gives electrons to the conduction band or to distant atoms. Whether a defect holds a charge was tested only in PBEsol or r²SCAN, so a state that is left out might be held with the Fermi level between r²SCAN's band edge and HSE06's. The n-type limit lies beyond r²SCAN's own band edge, so such a state could pin the Fermi level sooner. One of the runs for each of the Bi vacancy (2−, spin 3/2) and O on Bi (2−, spin 1/2) gave no usable energy, so a cheaper form may have been missed. A hole or an electron in a wide orbital that is made of a band's own states is taken to move with that band's edge from r²SCAN to HSE06. The formation energies above include that change, which is 0.22 eV for interstitial Mg (+, spin 1/2), 0.82 eV for O on Mg (3+, spin 1/2) and 0.22 eV for the Bi vacancy (4−, spin 1/2)."]}, "run_times": {"this_property": ["Our DFT code, HSE06 single point with band energies (30 atoms, 36 k-points, bands at 1 k-point): 78 s on 16 vCPUs (AMD EPYC).", "Our DFT code, r²SCAN single point with band energies (30 atoms, 72 k-points, bands at 4 k-points): 20 s on 4 vCPUs (AMD EPYC).", "Our DFT code, r²SCAN DFPT Γ-point phonons, permittivity and Born charges with their ground state (30 atoms, 50 k-points, further k-points of its own for the field's response): 2.0 min on 16 vCPUs (AMD EPYC).", "pydefect, finite-size charge corrections, 168 runs: 2 to 5 s each on 4 vCPUs, summing to 7.4 min.", "Our DFT code, r²SCAN DFPT permittivity and Born charges with their ground state (30 atoms, 50 k-points, further k-points of its own for the field's response): 38 s on 16 vCPUs (AMD EPYC).", "Our DFT code, RPA@r²SCAN dielectric matrix at one q-point with its ground state (30 atoms, 4 k-points, 1,437 empty bands, 150 eV screening cutoff): 47 s on 16 vCPUs (AMD EPYC).", "Our DFT code, DD-RSH-CAM single point (30 atoms, 36 k-points): 70 s on 16 vCPUs (AMD EPYC).", "Our DFT code, DD-RSH-CAM's screened stand-in single point with band energies (30 atoms, 36 k-points, bands at 1 k-point): 75 s on 16 vCPUs (AMD EPYC).", "Its runs, timed or not, include those on the perfect crystal, and any on an element, but not those behind its hull of competing phases."]}}